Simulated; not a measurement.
{"formula": "CaLaRh2N2", "space_group": "P-4m2", "property": "optical response and colour of a metal", "method": {"name": "r²SCAN", "program": "dft", "known_error": "In our tests on 21 metals, its reflectance near 633 nm missed the measured one by 4 percentage points in the median, but by 19 to 28 in copper, TiN and AuAl₂, and in an earlier test by 38 in VN."}, "notes": ["The spectrum is that of independent particles, without local fields or spin–orbit coupling. The free electrons' damping isn't calculated, but taken as 0.1 eV. The transitions between bands are smeared by 0.1 eV, and their lifetimes, which would smooth peaks and dips, are left out.", "A reflectance is a flat surface's at normal incidence, and the colour is that of its mirror reflection in daylight. They and ε are means over polarisations. The film is free-standing and has that mean ε, and the sunlight is AM1.5G. The sphere is far smaller than the wavelength, and a value for a range is a mean over photon energy. The dip is the lowest clear local minimum from 390 to 750 nm, and its place is only rough.", "r²SCAN misplaces the f levels of La, so the transitions from or to them are unreliable.", "The lowest plasmon is taken as the first energy at which ε₁ rises through zero with an ε₂ under 2, or under 5 if that zero is sharp. The strongest peak of energy loss can lie far higher. Over 8 eV ε₁ often grazes zero, so the plasmon can be many eV wide, and another zero could have counted. Its energy hasn't been tested against measurement."], "structure": {"cell": {"a": 3.778, "c": 7.202}, "sites": [["Ca", "1a", 0, 0, 0], ["La", "1d", 0, 0, 0.5], ["Rh", "2f", 0.5, 0.5, 0.2413], ["N", "2g", 0, 0.5, 0.2411]], "relaxed_in": "r²SCAN", "starting_structure": "a calculated one from the Open Quantum Materials Database"}, "values": {"unscreened_plasma_energy_of_free_electrons_eV": 4.73, "least_unscreened_plasma_energy_over_polarisations_eV": 0.96, "polarisation_of_plasmon_and_onset": "across c", "lowest_plasmon_eV": 12.28, "interband_onset_eV": null, "reflectance_percent": {"450 nm": 51, "550 nm": 52, "633 nm": 53, "650 nm": 54}, "permittivity_at_633_nm": {"ε1": 1.8, "ε2": 12}, "dip_in_reflectance": {"wavelength_nm": 590, "reflectance_percent": 48}, "interband_ε2": {"0.5 eV": 43, "0.75 eV": 24, "1 eV": 15, "1.25 eV": 10, "1.5 eV": 9.0, "2 eV": 12, "3 eV": 5.7, "5 eV": 5.2}, "colour_CIELAB": {"L*": 77, "a*": -2, "b*": 1, "C*": 3}, "sunlight_absorbed_by_an_opaque_piece_percent": 44, "daylight_through_a_10_nm_film_percent": 33, "width_of_hyperbolic_range_eV": 0.1, "absorption_of_a_small_sphere_in_water_um2_per_um3": {"400 to 700 nm": 28, "700 to 1350 nm": 6.8}, "mean_interband_ε2_from_800_to_2500_nm": 18}, "ground_state": {"method": "r²SCAN", "program": "dft", "energy_above_hull_meV_per_atom": 0, "magnetic_order": "none"}, "notes_on_the_results": {"notes": ["The free electrons' plasma energy is 4.73 eV (5.7 across c and 1.0 along c). The plasmon is given for light polarised across c, where the crystal conducts best. That polarisation's ε₁ first rises through zero at 3.19 eV, but with an ε₂ of 4.7 that is too damped to count as a plasmon. With such a loss a zero counts only if its width is under a fifth of its energy, and this one's width is 1.84 eV. The lowest zero that is sharp, or has little loss, is the plasmon at 12.28 eV.", "Up to 8 eV, the mean ε₂ of the transitions between bands has local peaks of 43 at 0.5 eV, 14 at 2.2 eV, 6.2 at 4.8 eV and 5.4 at 6.8 eV. For light polarised across c, the ε₂ of the transitions between bands is already over 1 at 0.3 eV, the lowest energy that is looked at, so no onset is given. A clear window, in which it stays under 1 just above the plasmon, is looked for only where the plasmon lies under 5 eV.", "At 633 nm, by axis, ε is −5.5 + 9.8i across c and 16 + 15i along c. Depending on the polarisation, it reflects 57% across c and 45% along c, a contrast of 12 points.", "Between 0.5 and 5 eV, a small sphere of it in water absorbs with its most prominent peak at 2.92 eV, where its cross-section for each volume is 53 μm² per μm³ and ε is −2.2 + 4.6i for the polarisation that absorbs most. By 5 eV that cross-section has risen further, to 66. The sphere's plasmon needs ε₁ near −3.5 and a small ε₂.", "From 1.27 eV to 1.37 eV the crystal is hyperbolic: ε₁ is negative for one polarisation and positive for another, and in both larger in size than ε₂. The loss matters least at 1.30 eV, where ε is −14 + 13i across c and 7.5 + 6.8i along c. Its lower end is set by the positive ε₁, and just beyond it ε is 7.0 + 7.2i along c. Its upper end is set by the negative ε₁, and just beyond it ε is −12 + 12i across c."]}, "run_times": {"this_property": ["r²SCAN single point with independent-particle optics (6 atoms, 576 k-points, 58 empty bands): 32 min on 4 vCPUs (AMD EPYC)."]}}